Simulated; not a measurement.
{"material": "amorphous SiO₂/largely crystalline HfO₂ with an oxide layer of Zr", "family": "dipole layers between amorphous silica and largely crystalline hafnia", "design": {"dopant": "Zr", "codopant": null, "share": 50}, "added_cations_1e14_per_cm2": {"Zr": 7.26}, "method": "Learned potentials made this structure. NEP89 quenched the two films, and PET-MAD relaxed them, and then, with every mass set to 25 u, melted the middle of the stack at 5000 K, held it at 3200 K for 4.5 ps, cooled it to 1400 K in 9 ps and then to 100 K, and relaxed it. r²SCAN at 500 eV (PAW, Γ point, dipole correction) then relaxed it for up to 12 steps, towards 0.12 eV/Å. Atoms tagged 0 stayed where the potentials put them, and those tagged 2 moved as one body. The undoped stacks' and crystalline oxides' values were calculated beforehand in the DFT code, with the same PAW files. A threshold shift is the vacuum step of a blank, which is the same stack with a layer of HfO₂, less this stack's.", "check_against_measurements": "This method missed its check: for six elements, differences between mean shifts were 0.32 V off, where 0.25 was allowed and predicting no change gives 0.44. That supports a large change's direction, and not its size. The other quantities are unchecked. No measured shift was compared for Zr.", "limits": "There is no silicon channel, gate metal or fixed charge, and the layer was put at the interface by hand. The potentials have no explicit long-range electrostatics. PET-MAD's energies favour large dipoles more than r²SCAN's do, so it probably exaggerates differences between layers. The slab's free faces can set its gap. The melt's height is fixed by an assumed volume for each oxide, which the added thickness mostly repeats.", "note": "This is one small glass. Its step scatters from glass to glass by 0.6 to 1.2 V, depending on the layer, so only the mean of many is a prediction. A state's shares are as the DFT code divides it among the atoms, and another division would give other shares.", "zero_of_the_shifts": "The blank only adds HfO₂ to HfO₂, which should shift nothing, yet its vacuum step lies 0.26 ± 0.05 V from that of the stack with no layer, for an unknown cause. So the zero of these shifts is unsure by about that much, and those from the blank were mostly more negative than the measured ones. This layer's mean shift is negative from the blank and positive from the stack with no layer, so the calculation doesn't show which way it moves a threshold.", "threshold_shift_of_all_cells_V": {"mean": -0.075, "standard_error": 0.065, "cells": 125, "mean_from_the_stack_with_no_layer": 0.199}, "r2SCAN": {"vacuum_step_hafnia_less_silica_eV": -1.548, "slab_gap_eV": 4.234, "highest_filled_state_shares": {"O": 0.95, "Si": 0.03, "Hf": 0.0, "Zr": 0.01}, "lowest_empty_state_shares": {"O": 0.38, "Si": 0.0, "Hf": 0.54, "Zr": 0.07}, "threshold_shift_V": 0.446, "largest_force_left_eV_per_angstrom": 0.111, "dopants": {"Zr": {"effective_coordination_number": 5.55, "oxygen_bond_angstrom": 2.099, "share_of_its_oxygens_on_Si": 0.43, "share_of_its_oxygens_on_Hf": 0.51}}, "Si_O_Si_bridges": 41, "oxygens_on_one_Si": 14, "O_O_bonds": 0}, "structure_from_the_learned_potentials": {"cell_angstrom": [10.5, 10.5, 29.0], "elements": "O Si O Si O O Si Si O Si O Si O O O O Si O O O O Si Si O O O Si O O O O O Si O O O O Si O O O O Si O O Si Si Si O O O Si O O Si O O O O O O Si Si O O O O O Si Si Si Si O O O O O Hf O Hf O Hf O O O O Hf O O O Hf O O O Hf Hf O O O O O Hf O O O Hf O O O O O Hf Hf Hf Hf Hf Hf O O Hf O O O O Hf Hf O Hf O O Hf O Hf O O O O Hf Hf Hf O O O O O Zr O O Zr Zr O O Zr Zr O O O O Zr Zr O O O O O Zr O O", "tags": "110001111000001110101000011001101010100010010100000011001001111111111100121211121111221212211211111221221222122112122122212212122222111122121211111111111111111111111111", "positions_angstrom": [[10.287, 9.867, 11.912], [9.909, 5.112, 11.178], [5.775, 4.204, 5.511], [0.482, 7.724, 6.154], [7.397, 4.171, 7.521], [2.734, 3.506, 9.868], [5.793, 0.872, 10.175], [3.771, 8.678, 12.572], [9.26, 5.881, 12.411], [7.151, 4.893, 6.074], [1.87, 5.605, 8.389], [2.647, 4.184, 8.4], [4.549, 8.046, 6.412], [10.038, 4.964, 7.385], [6.664, 2.262, 9.533], [6.898, 4.959, 10.224], [6.46, 6.451, 9.755], [0.224, 9.252, 5.61], [7.616, 7.612, 9.614], [6.677, 8.81, 7.525], [5.735, 1.656, 11.592], [1.114, 0.074, 6.062], [10.056, 5.0, 5.754], [2.691, 8.866, 8.315], [0.391, 0.531, 7.43], [0.934, 4.693, 11.434], [2.441, 4.195, 11.302], [0.072, 7.45, 7.73], [1.223, 1.496, 5.281], [9.964, 5.908, 9.786], [0.709, 1.826, 11.698], [8.544, 4.627, 5.25], [3.066, 9.714, 9.717], [0.797, 4.043, 5.274], [2.643, 9.188, 13.606], [3.434, 2.932, 5.565], [6.838, 10.168, 9.858], [5.918, 7.465, 7.043], [4.088, 4.281, 7.664], [10.306, 6.548, 5.272], [4.139, 7.157, 13.098], [8.363, 1.619, 7.615], [0.286, 5.98, 8.41], [8.749, 1.416, 12.511], [2.669, 10.062, 6.116], [4.65, 6.058, 12.023], [9.507, 0.617, 8.238], [7.537, 9.067, 8.87], [5.611, 6.534, 8.335], [2.092, 7.518, 6.102], [8.942, 9.605, 8.342], [4.738, 3.371, 6.468], [10.274, 3.398, 13.571], [9.839, 1.024, 9.755], [7.131, 2.637, 8.005], [1.788, 3.089, 7.527], [3.351, 5.518, 11.254], [5.706, 2.26, 7.238], [6.842, 6.506, 6.106], [9.227, 2.21, 17.767], [4.351, 0.281, 9.623], [9.871, 2.523, 12.282], [2.74, 3.31, 14.165], [5.528, 6.929, 10.989], [5.324, 5.216, 16.381], [3.333, 8.738, 11.003], [5.112, 9.544, 12.799], [1.728, 0.022, 10.08], [0.387, 0.442, 10.876], [1.808, 9.034, 14.993], [1.808, 2.898, 5.89], [3.081, 8.616, 6.75], [5.809, 2.573, 16.592], [2.119, 9.2, 23.746], [8.028, 3.767, 15.993], [5.619, 9.198, 23.742], [5.675, 0.779, 20.079], [0.27, 6.69, 19.681], [4.368, 3.391, 19.022], [3.87, 2.801, 23.308], [0.351, 3.806, 16.584], [3.854, 1.603, 19.607], [8.786, 8.684, 17.096], [9.608, 1.195, 15.326], [3.872, 4.27, 21.917], [7.371, 4.269, 21.926], [5.788, 4.26, 18.012], [2.128, 6.757, 23.691], [2.455, 10.09, 16.105], [0.369, 4.273, 21.93], [7.368, 2.796, 23.313], [0.966, 8.43, 18.851], [7.421, 3.442, 18.906], [9.118, 6.756, 23.698], [2.291, 9.883, 18.194], [9.612, 9.496, 18.63], [4.27, 0.348, 18.041], [2.08, 5.848, 20.143], [0.448, 0.179, 17.784], [2.123, 3.949, 23.738], [7.373, 1.544, 21.727], [7.812, 1.695, 16.226], [3.877, 6.799, 21.732], [0.362, 1.547, 21.732], [0.137, 5.762, 17.964], [5.622, 5.388, 22.214], [0.367, 9.519, 21.932], [7.372, 6.797, 21.736], [8.072, 8.627, 14.181], [3.868, 9.518, 21.926], [9.117, 3.948, 23.746], [7.492, 6.78, 19.594], [9.146, 4.323, 17.709], [3.87, 8.05, 23.319], [5.66, 9.383, 17.687], [0.369, 8.052, 23.326], [9.119, 5.389, 22.222], [9.135, 7.956, 19.849], [5.62, 1.505, 23.678], [7.369, 8.049, 23.322], [3.868, 1.544, 21.726], [8.964, 0.304, 20.043], [7.371, 9.516, 21.928], [5.621, 6.754, 23.692], [6.196, 9.475, 14.422], [0.368, 2.801, 23.316], [6.192, 8.213, 16.111], [5.62, 0.132, 22.209], [0.371, 6.799, 21.74], [9.117, 9.2, 23.75], [2.118, 0.136, 22.215], [5.617, 3.947, 23.739], [3.725, 6.579, 19.292], [6.517, 8.398, 19.126], [2.477, 1.82, 17.655], [9.122, 5.398, 20.035], [2.117, 1.509, 23.683], [9.118, 0.136, 22.216], [7.488, 1.516, 19.546], [2.122, 5.389, 22.216], [7.199, 0.418, 17.799], [9.115, 1.506, 23.689], [7.311, 0.577, 14.596], [5.589, 5.728, 19.697], [0.3, 9.452, 14.688], [0.611, 1.838, 16.55], [4.29, 2.966, 14.625], [5.045, 10.412, 15.754], [9.297, 10.268, 13.697], [8.1, 7.306, 15.858], [1.847, 7.572, 15.675], [2.342, 0.283, 20.011], [3.886, 1.471, 16.148], [5.975, 4.276, 14.808], [7.23, 5.917, 14.578], [7.444, 3.517, 13.472], [3.017, 5.772, 17.683], [5.417, 4.762, 12.667], [1.52, 5.726, 16.336], [9.009, 4.848, 14.134], [2.295, 4.722, 14.775], [2.086, 2.036, 14.984], [7.69, 5.907, 17.726], [3.828, 8.395, 18.458], [9.763, 6.09, 15.539], [6.819, 3.404, 11.568], [2.793, 3.263, 12.559], [9.121, 3.608, 11.185]]}, "structure_after_r2SCAN": {"cell_angstrom": [10.5, 10.5, 29.0], "elements": "O Si O Si O O Si Si O Si O Si O O O O Si O O O O Si Si O O O Si O O O O O Si O O O O Si O O O O Si O O Si Si Si O O O Si O O Si O O O O O O Si Si O O O O O Si Si Si Si O O O O O Hf O Hf O Hf O O O O Hf O O O Hf O O O Hf Hf O O O O O Hf O O O Hf O O O O O Hf Hf Hf Hf Hf Hf O O Hf O O O O Hf Hf O Hf O O Hf O Hf O O O O Hf Hf Hf O O O O O Zr O O Zr Zr O O Zr Zr O O O O Zr Zr O O O O O Zr O O", "tags": "110001111000001110101000011001101010100010010100000011001001111111111100121211121111221212211211111221221222122112122122212212122222111122121211111111111111111111111111", "positions_angstrom": [[10.329, 10.083, 11.94], [9.945, 5.298, 11.175], [5.775, 4.204, 5.511], [0.482, 7.724, 6.154], [7.397, 4.171, 7.521], [2.727, 3.545, 9.88], [5.823, 0.904, 10.19], [3.815, 8.821, 12.54], [9.3, 6.07, 12.399], [7.151, 4.893, 6.074], [1.87, 5.605, 8.389], [2.647, 4.184, 8.4], [4.549, 8.046, 6.412], [10.038, 4.964, 7.385], [6.682, 2.276, 9.533], [6.872, 4.981, 10.243], [6.473, 6.474, 9.746], [0.224, 9.252, 5.61], [7.646, 7.608, 9.586], [6.677, 8.81, 7.525], [5.784, 1.72, 11.605], [1.114, 0.074, 6.062], [10.056, 5.0, 5.754], [2.691, 8.866, 8.315], [0.391, 0.531, 7.43], [0.981, 4.907, 11.391], [2.465, 4.346, 11.257], [0.072, 7.45, 7.73], [1.223, 1.496, 5.281], [9.933, 6.013, 9.755], [0.734, 2.011, 11.617], [8.544, 4.627, 5.25], [3.074, 9.776, 9.689], [0.797, 4.043, 5.274], [2.743, 9.444, 13.573], [3.434, 2.932, 5.565], [6.852, 10.177, 9.872], [5.918, 7.465, 7.043], [4.088, 4.281, 7.664], [10.306, 6.548, 5.272], [4.112, 7.283, 13.047], [8.363, 1.619, 7.615], [0.286, 5.98, 8.41], [8.741, 1.681, 12.42], [2.669, 10.062, 6.116], [4.668, 6.199, 11.976], [9.507, 0.617, 8.238], [7.537, 9.067, 8.87], [5.611, 6.534, 8.335], [2.092, 7.518, 6.102], [8.942, 9.605, 8.342], [4.738, 3.371, 6.468], [10.316, 3.62, 13.493], [9.844, 1.088, 9.731], [7.131, 2.637, 8.005], [1.788, 3.089, 7.527], [3.426, 5.628, 11.14], [5.706, 2.26, 7.238], [6.842, 6.506, 6.106], [9.253, 2.57, 17.741], [4.376, 0.334, 9.618], [9.92, 2.741, 12.208], [2.72, 3.664, 14.137], [5.58, 7.05, 10.967], [5.405, 5.633, 16.304], [3.327, 8.825, 10.99], [5.193, 9.642, 12.712], [1.754, 0.124, 10.044], [0.432, 0.589, 10.842], [1.901, 9.409, 14.959], [1.808, 2.898, 5.89], [3.081, 8.616, 6.75], [5.894, 2.977, 16.5], [2.191, 9.653, 23.644], [8.124, 4.16, 15.997], [5.692, 9.651, 23.64], [5.742, 1.198, 19.98], [0.347, 7.107, 19.581], [4.435, 3.807, 18.918], [3.942, 3.254, 23.206], [0.358, 4.193, 16.538], [3.918, 2.024, 19.507], [8.891, 9.059, 16.97], [9.663, 1.577, 15.283], [3.944, 4.723, 21.815], [7.444, 4.722, 21.824], [5.865, 4.654, 17.918], [2.2, 7.21, 23.588], [2.557, 10.484, 16.042], [0.441, 4.726, 21.827], [7.441, 3.249, 23.21], [1.027, 8.842, 18.776], [7.472, 3.859, 18.869], [9.191, 7.209, 23.595], [2.356, 10.265, 18.126], [9.65, 9.893, 18.527], [4.341, 0.76, 17.954], [2.151, 6.263, 20.048], [0.518, 0.56, 17.71], [2.195, 4.402, 23.636], [7.446, 1.997, 21.624], [7.862, 2.076, 16.14], [3.95, 7.252, 21.629], [0.434, 2.0, 21.629], [0.174, 6.19, 17.866], [5.694, 5.841, 22.112], [0.439, 9.972, 21.83], [7.444, 7.25, 21.633], [8.127, 8.959, 14.113], [3.94, 9.972, 21.823], [9.19, 4.401, 23.644], [7.555, 7.205, 19.491], [9.198, 4.705, 17.73], [3.943, 8.503, 23.216], [5.705, 9.771, 17.578], [0.441, 8.505, 23.223], [9.192, 5.842, 22.119], [9.204, 8.359, 19.747], [5.693, 1.958, 23.576], [7.442, 8.502, 23.22], [3.94, 1.997, 21.624], [9.025, 0.704, 19.95], [7.444, 9.969, 21.825], [5.693, 7.208, 23.589], [6.251, 9.815, 14.356], [0.44, 3.254, 23.214], [6.272, 8.594, 16.024], [5.693, 0.585, 22.106], [0.444, 7.252, 21.638], [9.19, 9.653, 23.648], [2.19, 0.589, 22.112], [5.689, 4.4, 23.636], [3.787, 6.964, 19.168], [6.608, 8.828, 19.015], [2.533, 2.225, 17.599], [9.194, 5.807, 19.934], [2.19, 1.962, 23.58], [9.19, 0.589, 22.113], [7.562, 1.916, 19.445], [2.195, 5.842, 22.114], [7.256, 0.798, 17.705], [9.188, 1.959, 23.587], [7.392, 0.898, 14.55], [5.653, 6.154, 19.58], [0.394, 9.838, 14.672], [0.642, 2.223, 16.519], [4.26, 3.412, 14.665], [5.113, 10.814, 15.652], [9.356, 10.572, 13.688], [8.184, 7.642, 15.771], [1.928, 7.976, 15.694], [2.421, 0.693, 19.919], [3.925, 1.848, 16.091], [6.021, 4.652, 14.743], [7.346, 6.226, 14.5], [7.495, 3.741, 13.515], [3.058, 6.14, 17.588], [5.445, 4.936, 12.663], [1.533, 6.119, 16.25], [9.111, 5.097, 14.16], [2.209, 5.089, 14.648], [2.093, 2.39, 14.961], [7.772, 6.303, 17.643], [3.903, 8.784, 18.342], [9.872, 6.492, 15.404], [6.899, 3.455, 11.609], [2.803, 3.463, 12.549], [9.163, 3.802, 11.13]]}, "run_times": ["melt and quench of 2 cells with the learned potential PET-MAD, 64 runs (168 atoms): 2,068 to 5,684 s each on 4 vCPUs (AMD EPYC, Intel Xeon).", "r²SCAN relaxation, 127 runs (168 atoms): 86 to 1,013 s each on 16 vCPUs (AMD EPYC, Intel Xeon).", "HSE06 single point, 4 runs (168 atoms): 453 to 601 s each on 16 vCPUs (AMD EPYC)."]}